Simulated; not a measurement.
{"formula": "TiCo3Zn2", "space_group": "Cmmm", "property": "altermagnetism and spin splitting", "method": {"name": "r²SCAN", "program": "dft", "known_error": "Its classing of a given order agreed with a second analysis for all 137 antiferromagnets in our tests, so it is as sure as the calculated order and structure."}, "notes": ["The remaining notes are on the crystal's structure and ground state.", "r²SCAN puts the magnetic metals Cr, Fe and Co too low in energy beside many of their compounds, so one that has been made can seem unstable, most of all where that element is among its competing phases.", "r²SCAN can give a metal moments that are too large, or that the real one lacks, and can choose the wrong order."], "caution": "The crystal's structure or ground state is in some doubt; see the notes after the results.", "values": {"is_altermagnet": false, "largest_spin_moment_within_a_sphere_μB": 1.26, "best_other_order_less_best_altermagnet_meV_per_magnetic_atom": -40}, "structure": {"cell": {"a": 4.131, "b": 12.398, "c": 5.697}, "sites": [["Ti", "4i", 0, 0.1617, 0], ["Co", "4k", 0, 0, 0.2582], ["Co", "8n", 0, 0.3324, 0.2487], ["Zn", "2b", 0.5, 0, 0], ["Zn", "2c", 0.5, 0, 0.5], ["Zn", "4j", 0, 0.1693, 0.5]], "relaxed_in": "r²SCAN", "starting_structure": "a calculated one from the Alexandria database"}, "ground_state": {"method": "r²SCAN", "program": "dft", "energy_above_hull_meV_per_atom": 53, "magnetic_order": "antiferromagnetic"}, "notes_on_the_results": {"notes": ["In the calculated order, spins are opposed in all of the Co1–Co1 pairs at 2.76 Å and in none of the Co2–Co2 pairs at 2.83 Å. An element's sites are numbered as they come in the structure. The real crystal's pattern can be another.", "It isn't an altermagnet, since a translation takes one spin's atoms to the other's, which makes the two spins' bands the same at every k-point. Of the orders that were searched, the best altermagnet lies 40 meV per Co higher. That compares the best order of each sort on the structure and k-points of the search's rougher runs, and so leaves out what each gains by relaxing.", "The remaining notes are on the crystal's structure and ground state.", "In its magnetic order, a distortion strains the crystal by up to 2.1% and shifts atoms by up to 0.01 Å, which is averaged out in the structure that is given."]}}